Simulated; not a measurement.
{"formula": "PaHS2", "space_group": "R3m", "property": "effective masses", "method": {"name": "r²SCAN+rVV10 without spin–orbit coupling or phonons, as the bare bands' conductivity masses, averaged over each edge's carriers at 300 K", "program": "The DFT code and BoltzTraP2 26.3.1"}, "notes": ["A carrier's mass is the harmonic mean over directions.", "The distance to the next band is the least at one k-point, among the states within 0.1 eV of the edge.", "Values are capped at 50 mₑ. A heavier mass is only rough, and the interpolation's noise can make it far too light.", "In reality an actinide's 5f bands are much changed by spin–orbit coupling and by correlation, which are left out, so the figures for any edge that is made of them are only a rough guide.", "Coordinates of k are in the reciprocal axes of the conventional cell.", "The remaining notes are on the crystal's structure and ground state.", "Few compounds of Pa have been made, so a missing competing phase is likelier than usual.", "The gap in r²SCAN+rVV10 is typically 20 to 30% too narrow, by our tests.", "With spin–orbit coupling a gap in r²SCAN+rVV10 is usually too narrow, so it needn't be nearer the real one than the gap without."], "caution": "Some of these results are doubtful; see the notes after them.", "structure": {"cell": {"a": 3.797, "c": 18.799}, "sites": [["Pa", "3a", 0, 0, 0], ["H", "3a", 0, 0, 0.3334], ["S", "3a", 0, 0, 0.5797], ["S", "3a", 0, 0, 0.7537]], "relaxed_in": "r²SCAN+rVV10", "starting_structure": "a calculated one from the Alexandria database"}, "values": {"electron_mass_mₑ": 5.1, "electron_masses_by_direction_mₑ": {"in the ab plane": 3.5, "along c": "over 50"}, "electron_density_of_states_mass_mₑ": 11, "effective_density_of_conduction_states_at_300_K_per_cm3": 9.6e+20, "conduction_bottom_at": "near k = (0.33, 0.34, 0.5)", "distance_to_the_next_conduction_band_eV": 0.27, "hole_mass_mₑ": 1.3, "hole_masses_by_direction_mₑ": {"in the ab plane": 5.8, "along c": 0.51}, "hole_density_of_states_mass_mₑ": 5.2, "effective_density_of_valence_states_at_300_K_per_cm3": 3e+20, "valence_top_at": "near k = (0.08, 0.08, 0)", "distance_to_the_next_valence_band_eV": 0.54}, "ground_state": {"method": "r²SCAN+rVV10", "program": "dft", "energy_above_hull_meV_per_atom": 11, "magnetic_order": "none"}, "notes_on_the_results": {"notes": ["Electrons, whose edge lies at a point near k = (0.33, 0.34, 0.5): 3.45 mₑ in the ab plane and 380 along c, with a harmonic mean of 5.15. Their density-of-states mass, with all bands and valleys, is 11.4 mₑ. At the edge's own wavevector, the next band lies 0.28 eV higher. Among the states within 0.1 eV of the edge, that vertical distance falls to about 0.27 eV."], "on_the_method": {"known_error": "We have no test on bands as narrow as its electrons', whose masses depend strongly on the functional, and whose real carriers often hop as small polarons."}}, "run_times": {"this_property": ["r²SCAN+rVV10 single point with band energies, 6 runs (4 atoms, 108 k-points): from 6 s (bands at 98 k-points) to 12 s (bands at 320 k-points) on 4 vCPUs, summing to 52 s.", "BoltzTraP2, band interpolation and Boltzmann transport (4 atoms, 3 bands, 614 irreducible k-points): 12 s on 4 vCPUs (AMD EPYC).", "Together these used 4.3 vCPU-minutes."]}}